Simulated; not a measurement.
{"formula": "CaF2", "space_group": "P4_2/mnm", "property": "effective masses", "method": {"name": "r²SCAN without spin–orbit coupling or phonons, as the bare bands' conductivity masses, averaged over each edge's carriers at 300 K", "program": "The DFT code and BoltzTraP2 26.3.1", "known_error": "We have no test on bands as narrow as its holes', whose masses depend strongly on the functional, and whose real carriers often hop as small polarons, while in our tests the electrons' masses of 12 semiconductors were 8% off HSE06's."}, "notes": ["A carrier's mass is the harmonic mean over directions.", "The distance to the next band is the least at one k-point, among the states within 0.1 eV of the edge.", "The remaining notes are on the crystal's structure and ground state.", "The gap of a halide in r²SCAN is typically 25 to 35% too narrow, by our tests."], "structure": {"cell": {"a": 5.165, "c": 3.561}, "sites": [["Ca", "2a", 0, 0, 0], ["F", "4f", 0.3075, 0.3075, 0]], "relaxed_in": "r²SCAN", "starting_structure": "a calculated one from the Open Quantum Materials Database"}, "values": {"electron_mass_mₑ": 0.61, "electron_masses_by_direction_mₑ": {"in the ab plane": 0.61, "along c": 0.62}, "electron_density_of_states_mass_mₑ": 0.61, "effective_density_of_conduction_states_at_300_K_per_cm3": 1.2e+19, "conduction_bottom_at": "Γ", "distance_to_the_next_conduction_band_eV": 1.77, "hole_mass_mₑ": 5.2, "hole_masses_by_direction_mₑ": {"in the ab plane": 5.4, "along c": 4.8}, "hole_density_of_states_mass_mₑ": 4.9, "effective_density_of_valence_states_at_300_K_per_cm3": 2.7e+20, "valence_top_at": "Γ", "distance_to_the_next_valence_band_eV": 0.12}, "ground_state": {"method": "r²SCAN", "program": "dft", "energy_above_hull_meV_per_atom": 83, "magnetic_order": "none"}, "notes_on_the_results": {"notes": ["The remaining notes are on the crystal's structure and ground state.", "The crystal's relaxation began in space group Pnnm with 6 atoms in the primitive cell, and ended within 0.03 Å of the higher symmetry of space group P4_2/mnm.", "The crystal lies 83 meV per atom above another structure of this formula, a measured one (COD 2300449) in space group Fm-3m."]}, "run_times": {"this_property": ["r²SCAN single point with band energies, 5 runs (6 atoms, 120 k-points): from 10 s (bands at 197 k-points) to 14 s (bands at 320 k-points) on 4 vCPUs (AMD EPYC), summing to 61 s.", "BoltzTraP2, band interpolation and Boltzmann transport (6 atoms, 7 bands, 370 irreducible k-points): 10 s on 4 vCPUs (AMD EPYC).", "Together these used 4.7 vCPU-minutes."]}}